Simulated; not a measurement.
{"formula": "Ti4CN3", "space_group": "P2/c", "property": "relaxed structure and formation energy", "method": {"name": "r²SCAN", "program": "dft", "known_error": "On compounds other than oxides and halides in our tests, it missed measured formation enthalpies by 0.06 eV per atom and volumes by 1.6% on average. Its competing phases and elements may have used any of our builds. Put on one zero, their energies agreed within 0.13 meV per atom in nine of ten, but about one magnetic run in fifty ended in another state."}, "notes": ["A learned potential took the relaxation's first steps, and DFT finished it. No distortion of lower symmetry was looked for, except any that an order of spins or orbitals brings, so the crystal may be unstable against one.", "The hull is built from a list of measured and predicted phases of these elements, in the same method. Most of those were relaxed by a learned potential and then loosely by DFT, which in a few left the potential's cell as it was.", "In our tests the cohesive energies of 22 transition metals missed by 0.4 eV per atom on average, and a compound carries its elements' errors in proportion.", "The states at the Fermi level are averaged over about 0.1 eV.", "A label such as Ti1 counts that element's sites, in the structure's order.", "The formation energy is relative to ω-Ti (lower in r²SCAN than its usual form), graphite and N₂ molecules."], "values": {"formation_energy_eV_per_atom": -1.732, "energy_above_hull_meV_per_atom": 0, "cohesive_energy_eV_per_atom": 6.82, "band_gap_eV": 0.0, "states_at_fermi_level_per_eV_per_atom": 0.32, "unenhanced_sommerfeld_coefficient_mJ_per_K2_per_mol_of_atoms": 0.76, "density_g_per_cm3": 5.29, "volume_Å3_per_atom": 9.64, "magnetic_order": "none", "dimensions_of_bonding": 3, "is_polar": false, "nearest_neighbours_Å": {"Ti–N": 2.09, "Ti–C": 2.1}, "neighbours": {"Ti1": "2 C at 2.10 and 2.11 Å, 4 N (2 at 2.14, 1 at 2.15 and 1 at 2.16 Å) and 12 Ti at 2.94 to 3.06 Å [TiC₂N₄ octahedron]", "Ti2": "5 N at 2.09 to 2.16 Å, 1 C at 2.10 Å and 12 Ti at 2.95 to 3.06 Å [TiN₅C octahedron]", "C": "6 Ti (4 at 2.10 and 2 at 2.11 Å)", "N1": "6 Ti (2 at 2.12, 2 at 2.14 and 2 at 2.16 Å)", "N2": "6 Ti (2 at 2.09 and 4 at 2.15 Å)", "N3": "6 Ti (2 at 2.12, 2 at 2.14 and 2 at 2.16 Å)"}, "lowest_mixture_of_other_formulas": [{"formula": "Ti3CN2", "space_group": "Immm", "share_of_atoms": 0.5, "formation_energy_eV_per_atom": -1.657, "structure_is_from": "Alexandria"}, {"formula": "Ti6CN5", "space_group": "C2/m", "share_of_atoms": 0.5, "formation_energy_eV_per_atom": -1.805, "structure_is_from": "Alexandria"}], "energy_above_that_mixture_meV_per_atom": -1}, "structure": {"cell": {"a": 5.219, "b": 6.016, "c": 5.211, "beta": 109.49}, "sites": [["Ti", "4g", 0.244, 0.1228, 0.0018], ["Ti", "4g", 0.2511, 0.3716, 0.4928], ["C", "2e", 0, 0.1259, 0.25], ["N", "2e", 0, 0.623, 0.25], ["N", "2f", 0.5, 0.3764, 0.25], ["N", "2f", 0.5, 0.8731, 0.25]], "relaxed_in": "r²SCAN", "before_relaxation": {"source": "a calculated one from the Alexandria database", "space_group": "P2/c", "cell": {"a": 5.237, "b": 6.041, "c": 5.229, "beta": 109.33}, "sites": [["Ti", "4g", 0.2449, 0.1233, 0.0011], ["Ti", "4g", 0.2503, 0.3724, 0.4939], ["C", "2e", 0, 0.1256, 0.25], ["N", "2e", 0, 0.6236, 0.25], ["N", "2f", 0.5, 0.3758, 0.25], ["N", "2f", 0.5, 0.8736, 0.25]]}}, "notes_on_the_results": {"notes": ["Through its 2 C and 4 N, Ti1 shares edges with 12 Ti, and corners with 6 Ti (Ti–C/N–Ti 178 to 179°). Through its 1 C and 5 N, Ti2 shares edges with 12 Ti, and corners with 6 Ti (Ti–N/C–Ti 178°).", "Another structure of this formula, one from the Materials Project in space group R-3m, lies 12 meV per atom above the crystal.", "No lower state came from starting with parallel spins."]}, "run_times": {"relaxation_and_ground_state": ["The learned potential PET-MAD, first guess at the structure, which DFT may not use (16 atoms): 14 s on 4 vCPUs (AMD EPYC).", "r²SCAN single point, 2 runs (16 atoms): 9 s (192 k-points, light settings) and 17 s (60 k-points, spin-polarised) on 4 vCPUs (AMD EPYC).", "r²SCAN single point, 3 runs (16 atoms): from 7 s (192 k-points, spin-polarised, light settings) to 12 s (512 k-points) on 16 vCPUs (AMD EPYC), summing to 28 s.", "r²SCAN relaxation, 2 runs (16 atoms): 12 s (216 k-points, 7 steps) and 24 s (512 k-points, 4 steps) on 16 vCPUs (AMD EPYC).", "r²SCAN single point with band energies (16 atoms, 300 k-points, bands at 426 k-points): 17 s on 16 vCPUs (AMD EPYC).", "Together these used 24 vCPU-minutes."]}}